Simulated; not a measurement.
{"guest": "S", "face": "MnP-type RhSi(011)", "about": "S on the face and between the atoms under it. That bears on whether it gathers at the face of a growing film of RhSi, or is buried in it. The face was cut from the crystal with a = 5.57, b = 3.11, c = 6.39 Å, with Si outermost.", "coverage": "1 S atom in the cell, or 1.3 on each nm²", "method": "Plane-wave PAW DFT in VASP 6.6.1, with its usual datasets at 450 eV. rev-vdW-DF2 made the structures, from the proposals of the learned potential PET-MAD. RPBE, BEEF-vdW and r²SCAN+rVV10 are single points on those, with all lengths scaled to each one's own lattice. The face is an ideal one, in a small cell with no other defect, and energies are electronic unless they say otherwise. The slab is Rh32Si32, 9.8 Å thick with its lowest 20 atoms held, in a cell of 0.79 nm² by 23.6 Å. Its k-mesh is 3×3 for structures and 4×4 shifted for energies, which are extrapolated from a Gaussian smearing of 0.2 eV, and have a dipole correction. The slab's runs have no spin, and each state was tested for a magnet from one start in rev-vdW-DF2. Against rev-vdW-DF2's, lengths are +0.8% in RPBE, +0.5% in BEEF-vdW, -0.5% in r²SCAN+rVV10. A depth is measured from the surface that a ball of radius 4 Å traces as it rolls over the film's nuclei. An atom is on the face where that is negative, shallow down to 2.15 Å, and deep from there to 4.3 Å.", "search": "PET-MAD relaxed 224 starts of the atom, on the face and under it, and found 11 minima that leave the other atoms on their sites. DFT relaxed the lowest few of each zone, and also started in up to three shallow holes where PET-MAD has no minimum. A zone's state is the lowest that ended there. Any structure in which whole planes of the film had slid was set aside, even if lower, since these values are for the unfaulted film. PET-MAD then tried 96 bands between near minima, and 48 pushes of the atom. A top is the highest saddle that DFT converged on the lowest route that was found between two states, and was followed down on both sides. A route may begin at any site on the face whose depth is less than −0.8 Å, since moves along the face are taken to be easier. A lower state or route may exist, and a hop this near the face needn't have the bulk's barrier. Last, as a test, each buried state with a film atom over 0.6 Å off its clean site was shaken at random, by about 0.08 Å an atom, and relaxed again. One such shake can miss an unstable state.", "known_errors": ["Our check against measurements, mostly quoted ones, had only lone atoms in pure metals, with no halogen and only two on a lattice site. It added the interstitials' zero-point energies. For the deepest H's energy against the enthalpy of solution in the bulk, in 14 cases (H), rev-vdW-DF2 was off by a mean 0.11 eV (24% of their mean size), and by 21% in the changes between them, which met our mark. The first figure is 42% in RPBE, 52% in BEEF-vdW and 23% in r²SCAN+rVV10. For the face's state against the deepest, beside the enthalpy of segregation, in 15 cases (C, S, Si and H), rev-vdW-DF2 was off by a mean 0.29 eV (23% of their mean size), and by 56% in the changes between them, which missed our mark. The first figure is 25% in RPBE, 25% in BEEF-vdW and 30% in r²SCAN+rVV10. Those on a lattice site were off by 0.70 eV (50%) and 0.75 eV (79%), against measurements that we had marked beforehand as weak.", "For the barriers against measured ones, most of which are of diffusion in the bulk and were set beside the inner hop's, in 15 cases (C, H, N and O), rev-vdW-DF2 was off by a mean 0.24 eV (18% of their mean size), and by 34% in the changes between them, which missed our mark. The first figure is 17% in RPBE, 19% in BEEF-vdW and 19% in r²SCAN+rVV10.", "In random samples, the differences between a case's states and tops moved by a mean 0.01 eV (1% of their mean size) and at most 0.10 eV, in 174 cases, with two more k-points each way in rev-vdW-DF2. Lone atoms' formation energies then moved by a mean 0.01 eV (1% of their mean size) and at most 0.14 eV, in 171 cases. The Bader charges' grid wasn't tested.", "Our DFT code, a second code with its own datasets, differed on the energies between states and tops by a mean 0.02 eV (1% of their mean size) and at most 0.14 eV, in 122 cases, and in r²SCAN+rVV10 by a mean 0.02 eV (1% of their mean size) and at most 0.15 eV, in 122 cases. It didn't repeat the formation energies.", "On lattice sites, a larger slab moved those differences in rev-vdW-DF2 by a mean 0.11 eV (13% of their mean size) and at most 0.53 eV, in 18 cases, and the formation energies by a mean 0.09 eV (5% of their mean size) and at most 0.59 eV, in 20 cases.", "Between the atoms, a larger slab moved those differences in rev-vdW-DF2 by a mean 0.08 eV (4% of their mean size) and at most 0.37 eV, in 9 cases, and the formation energies by a mean 0.05 eV (4% of their mean size) and at most 0.20 eV, in 9 cases.", "With three times the starts, on the same potential, 1 of 119 states and 1 of 15 tops were new or over 0.05 eV lower."], "states": {"on the face": {"formation_energy_eV": {"from": "H2S less H2, in the gas", "rev-vdW-DF2": -1.05, "RPBE": -0.51, "BEEF-vdW": -0.84, "r²SCAN+rVV10": -1.04, "range": "0.54 eV, 63% of their mean size", "signs": "agree"}, "in_rev-vdW-DF2": {"depth_Å": -2.03, "height_over_the_clean_face's_outermost_atoms_Å": 1.29, "nearest_neighbours_Å": {"Si": [2.16], "Rh": [2.43, 2.46]}, "bader_charge_e": -0.75, "largest_move_of_a_film_atom_Å": 0.3, "strain_energy_of_the_film_without_its_guests_on_the_structures_mesh_eV": 0.3, "wavenumbers_cm-1": "187 200 339", "it_and_its_neighbours_Å": "S 0.00 0.00 1.29; Si 1.34 1.33 0.25; Rh -1.03 0.82 -0.76; Rh 1.29 -1.09 -0.50"}}, "shallow": {"formation_energy_eV": {"from": "H2S less H2, in the gas", "rev-vdW-DF2": 2.63, "RPBE": 3.18, "BEEF-vdW": 2.92, "r²SCAN+rVV10": 2.96, "range": "0.55 eV, 19% of their mean size", "signs": "agree"}, "energy_over_that_on_the_face_eV": {"rev-vdW-DF2": 3.68, "RPBE": 3.69, "BEEF-vdW": 3.76, "r²SCAN+rVV10": 4.0, "range": "0.32 eV, 8% of their mean size", "signs": "agree"}, "in_rev-vdW-DF2": {"depth_Å": 1.95, "height_over_the_clean_face's_outermost_atoms_Å": -2.06, "nearest_neighbours_Å": {"Si": [2.1, 2.54], "Rh": [2.2, 2.24, 2.26]}, "bader_charge_e": -0.76, "largest_move_of_a_film_atom_Å": 0.89, "strain_energy_of_the_film_without_its_guests_on_the_structures_mesh_eV": 3.13, "wavenumbers_cm-1": "346 396 410", "it_and_its_neighbours_Å": "S 0.00 0.00 -2.06; Si -1.29 -1.65 -2.20; Rh 0.43 0.16 0.10; Rh 1.71 -0.73 -3.31; Rh -0.95 1.28 -3.66; Si -0.49 2.36 -1.25"}}, "deep": {"formation_energy_eV": {"from": "H2S less H2, in the gas", "rev-vdW-DF2": 2.69, "RPBE": 3.21, "BEEF-vdW": 3.03, "r²SCAN+rVV10": 2.99, "range": "0.52 eV, 17% of their mean size", "signs": "agree"}, "energy_over_that_on_the_face_eV": {"rev-vdW-DF2": 3.74, "RPBE": 3.73, "BEEF-vdW": 3.87, "r²SCAN+rVV10": 4.03, "range": "0.30 eV, 8% of their mean size", "signs": "agree"}, "in_rev-vdW-DF2": {"depth_Å": 3.46, "height_over_the_clean_face's_outermost_atoms_Å": -4.12, "nearest_neighbours_Å": {"Si": [2.09], "Rh": [2.21, 2.21, 2.22]}, "bader_charge_e": -0.67, "largest_move_of_a_film_atom_Å": 1.16, "strain_energy_of_the_film_without_its_guests_on_the_structures_mesh_eV": 3.53, "wavenumbers_cm-1": "342 406 424", "it_and_its_neighbours_Å": "S 0.00 0.00 -4.12; Si -1.21 -1.69 -4.19; Rh 1.72 -0.47 -2.82; Rh -1.00 1.70 -3.11; Rh 0.15 0.72 -6.22"}}}, "barriers": {"rates": "By transition-state theory for one atom, at kT/h over the highest in free energy of the top and the two states, with no tunnelling or count of equivalent paths. Only that atom vibrates, harmonically and as in rev-vdW-DF2, with modes under 50 cm⁻¹ raised to that. At a top it has the two modes across its own motion.", "°C": [200, 300, 400], "from the face to the shallow state": {"route": "PET-MAD's route has 7 saddles, of which DFT tried the highest 3. DFT tried the tops of 2 routes.", "inward": {"barrier_eV": {"rev-vdW-DF2": 3.85, "RPBE": 3.84, "BEEF-vdW": 3.94, "r²SCAN+rVV10": 4.15, "range": "0.31 eV, 8% of their mean size"}, "rev-vdW-DF2_zero_point_change_to_the_top_eV": 0.0, "rev-vdW-DF2_prefactor_at_300_°C_per_s": "2.7e+12", "log10_rate_constant_per_s": {"rev-vdW-DF2": [-28.6, -21.5, -16.4], "RPBE": [-28.5, -21.3, -16.3], "BEEF-vdW": [-29.5, -22.2, -17.1], "r²SCAN+rVV10": [-31.8, -24.0, -18.6], "range": [3.3, 2.7, 2.3]}}, "outward": {"no_single_barrier_or_rate": "On PET-MAD the route passes a minimum 1.7 eV under this state, at a depth of -1.2 Å, from which it has to climb 0.8 eV. If it is that deep, it would hold the atom, and the top's height wouldn't give the time that this way takes.", "top_over_this_state_eV": {"rev-vdW-DF2": 0.18, "RPBE": 0.15, "BEEF-vdW": 0.18, "r²SCAN+rVV10": 0.15, "range": "0.03 eV, 18% of their mean size"}}, "top_in_rev-vdW-DF2": {"depth_Å": 1.91, "height_over_the_clean_face's_outermost_atoms_Å": -2.03, "nearest_neighbours_Å": {"Si": [2.11], "Rh": [2.24, 2.25, 2.28]}, "bader_charge_e": -0.79, "largest_move_of_a_film_atom_Å": 0.97, "strain_energy_of_the_film_without_its_guests_on_the_structures_mesh_eV": 3.34, "wavenumbers_cm-1": "350 395", "it_and_its_neighbours_Å": "S 0.00 0.00 -2.03; Si -1.18 -1.73 -2.25; Rh -0.98 1.07 -3.75; Rh 0.44 -0.01 0.17; Rh 1.70 -0.93 -3.25"}, "minima_on_its_two_sides_in_rev-vdW-DF2": {"outer": {"is": "with one of the film's atoms moved by over 1.5 Å", "depth_Å": 1.58, "eV_against_the_top_on_the_structures_mesh": -1.88}, "inner": {"is": "shallow", "depth_Å": 1.97, "eV_against_the_top_on_the_structures_mesh": -0.16}}}, "from the shallow state to the deep state": {"route": "PET-MAD's route has 3 saddles, of which DFT tried the highest 2. DFT tried the tops of 2 routes.", "inward": {"no_single_barrier_or_rate": "On PET-MAD the route passes a minimum 1.4 eV under this state, at a depth of 2.1 Å, from which it has to climb 3.1 eV. If it is that deep, it would hold the atom, and the top's height wouldn't give the time that this way takes.", "top_over_this_state_eV": {"rev-vdW-DF2": 1.84, "RPBE": 1.65, "BEEF-vdW": 1.77, "r²SCAN+rVV10": 1.81, "range": "0.19 eV, 11% of their mean size"}}, "outward": {"barrier_eV": {"rev-vdW-DF2": 1.78, "RPBE": 1.62, "BEEF-vdW": 1.66, "r²SCAN+rVV10": 1.78, "range": "0.16 eV, 9% of their mean size"}, "rev-vdW-DF2_zero_point_change_to_the_top_eV": -0.03, "rev-vdW-DF2_prefactor_at_300_°C_per_s": "9.3e+12", "log10_rate_constant_per_s": {"rev-vdW-DF2": [-5.7, -2.4, -0.1], "RPBE": [-4.0, -1.0, 1.1], "BEEF-vdW": [-4.4, -1.3, 0.8], "r²SCAN+rVV10": [-5.7, -2.4, -0.1], "range": [1.7, 1.4, 1.2]}}, "top_in_rev-vdW-DF2": {"depth_Å": 3.05, "height_over_the_clean_face's_outermost_atoms_Å": -3.81, "nearest_neighbours_Å": {"Si": [2.16, 2.5], "Rh": [2.25, 2.29, 2.4]}, "bader_charge_e": -0.8, "largest_move_of_a_film_atom_Å": 2.07, "strain_energy_of_the_film_without_its_guests_on_the_structures_mesh_eV": 5.53, "wavenumbers_cm-1": "273 388", "it_and_its_neighbours_Å": "S 0.00 0.00 -3.81; Si -1.51 -1.52 -4.15; Rh 1.68 -1.25 -2.99; Rh -1.67 1.44 -3.16; Rh -0.38 0.41 -6.15; Si 1.97 -0.08 -5.35"}, "minima_on_its_two_sides_in_rev-vdW-DF2": {"outer": {"is": "with one of the film's atoms moved by over 1.5 Å", "depth_Å": 2.95, "eV_against_the_top_on_the_structures_mesh": -0.05}, "inner": {"is": "deep", "depth_Å": 3.45, "eV_against_the_top_on_the_structures_mesh": -1.75}}}}, "doubts": ["Some of these results are doubtful; see the notes after them."], "notes_on_the_results": {"doubts": ["The shallow state isn't the lowest that was found. A structure with one of the film's atoms moved by over 1.5 Å lies 2.17 eV lower, in rev-vdW-DF2 on the structures' mesh, and such structures weren't sought for themselves.", "The deep state has a whole plane of the film shifted sideways by 0.5 Å, so its energy may depend on the slab's size.", "The top before the shallow state is mainly a motion of other atoms than the one that goes in, so its prefactors are rough.", "The top before the deep state has a whole plane of the film shifted sideways by 0.5 Å, so its energy may depend on the slab's size.", "The top before the deep state may be too high, as another route couldn't be settled in DFT. Its proposed saddle didn't converge.", "The top before the deep state is mainly a motion of other atoms than the one that goes in, so its prefactors are rough."]}, "run_times": ["rev-vdW-DF2 single points on a crystal at several volumes in VASP (8 atoms): 872 s on 16 vCPUs (AMD EPYC).", "RPBE single points on a crystal at several volumes in VASP (8 atoms): 295 s on 16 vCPUs (AMD EPYC).", "BEEF-vdW single points on a crystal at several volumes in VASP (8 atoms): 846 s on 16 vCPUs (AMD EPYC).", "r²SCAN+rVV10 single points on a crystal at several volumes in VASP (8 atoms): 819 s on 16 vCPUs (AMD EPYC).", "a search with the learned potential PET-MAD, 6 runs (64 to 65 atoms): 29 to 6,558 s each on 16 vCPUs (AMD EPYC).", "rev-vdW-DF2 relaxation of a slab in VASP, with the learned potential PET-MAD choosing the steps, 17 runs (64 to 65 atoms): 507 to 5,640 s each on 16 vCPUs (AMD EPYC, Intel Xeon).", "rev-vdW-DF2 single point on a slab in VASP, with Bader's charges by critic2, 7 runs (64 to 65 atoms): 518 to 930 s each on 16 vCPUs (AMD EPYC, Intel Xeon).", "RPBE, BEEF-vdW and r²SCAN+rVV10 single points on a slab in VASP, 6 runs (64 to 65 atoms): 1,974 to 3,405 s each on 16 vCPUs (AMD EPYC, Intel Xeon).", "rev-vdW-DF2 test for spin in VASP (64 atoms): 1,634 s on 16 vCPUs (AMD EPYC).", "rev-vdW-DF2 test for spin, force constants of a guest, and single point without it in VASP, 5 runs (65 atoms): 3,238 to 10,307 s each on 16 vCPUs (AMD EPYC).", "rev-vdW-DF2 search for a saddle in VASP, with the learned potential PET-MAD choosing the steps, 9 runs (65 atoms): 1,390 to 4,653 s each on 16 vCPUs (AMD EPYC, Intel Xeon).", "rev-vdW-DF2 band between two minima in VASP, with the learned potential PET-MAD choosing the steps, 3 runs (65 atoms): 2,630 to 6,065 s each on 32 vCPUs (AMD EPYC, Intel Xeon).", "rev-vdW-DF2 relaxations from a saddle's two sides in VASP, with the learned potential PET-MAD choosing the steps, 2 runs (65 atoms): 4,877 to 5,031 s each on 16 vCPUs (AMD EPYC).", "rev-vdW-DF2 relaxation of a molecule, and its single points in four functionals, in VASP, 2 runs (2 to 3 atoms): 132 to 206 s each on 16 vCPUs (AMD EPYC)."]}